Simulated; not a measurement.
{"step": "WI4* → WI3* + I*", "face": "tetragonal WSi₂(112)", "about": "Part of a network of reactions for the thermal atomic layer deposition of WSi2 on itself. The slab was cut from the crystal at rev-vdW-DF2's lattice (a = 3.226, c = 7.858 Å), and is 8.4 Å thick, with its lowest 57% of atoms held and Si outermost. In rev-vdW-DF2 it had the lowest surface energy of 19 endings of 9 low-index faces that aren't polar, each in its smallest cell, at chemical potentials midway between those of the film's equilibria with its two neighbouring solids. In rev-vdW-DF2's tests of this slab with Cl, CO and an adatom, a finer k-mesh than the energies' moved an energy of adsorption by up to 0.005 eV (0.3%), a wider cell (where the site was the same) by 0.04 eV (2.4%), and more held layers by 0.09 eV (5.5%), where the percentages are of those energies' mean size. Its outer atoms shift off their symmetric places, in patterns that lie within 0.02 eV a cell of one another. The film is taken to be this form of the crystal, though it may grow in another, or be amorphous.", "method": "Plane-wave PAW DFT in our DFT code. rev-vdW-DF2 made the structures and vibrations, from starts that learned potentials proposed, and r²SCAN+rVV10, optB88-vdW and RPBE are single points on those structures. optB88-vdW is close kin to rev-vdW-DF2, so their agreement shows little, and RPBE has no dispersion, so it binds large fragments too weakly. A star marks what is adsorbed. Each fragment is alone in its cell on a clean face, where a film that grows is crowded and rough. Energies are electronic, with no zero-point energy unless they say so. The slab is W24Si60, with its lowest 48 atoms held, in a cell of 1.24 nm² by 25 Å, with a dipole correction. Its k-mesh is 2×2 shifted for structures and 3×3 for energies, which are extrapolated from a Gaussian smearing of 0.2 eV. Each energy had a search for lower electronic states. rev-vdW-DF2's also tested for a magnet, and the other methods have spin only where it found one. Wavenumbers are with the slab held still, so by the reduced mass the stretch of a bond to one of its atoms is too low, by up to about half where that atom is much the lighter. Reactants and products are each at their lowest found, and apart, from runs that aren't among those timed here. Atoms count as bonded within 1.22 times the sum of their covalent radii plus 0.1 Å, and hollows of different stacking aren't told apart.", "search": "The learned potential PET-MAD began 18 scans and 40 guesses with the bonds half made, and refined the lowest, which it also tried at 24 other places. Another learned potential climbed from 32 copies of the lowest tops. DFT tried 5 of the lowest paths, and a lower one may exist. Moves between sites and conformers are taken to be faster than the step. One calculator jumped between all these structures, which is the likely cause of any warning on its trajectory's energy.", "known_errors": ["Against 15 barriers of small molecules on Ru, Rh, Ir and NiAl, derived from measurements (three are those of functionals that match molecular beams, one of them RPBE), the mean absolute error was 0.41 eV (46% of the mean size) in rev-vdW-DF2, 0.50 (55%) in r²SCAN+rVV10, 0.35 (39%) in optB88-vdW and 0.16 (18%) in RPBE. On average rev-vdW-DF2 put the 7 from the gas 0.56 eV (77%) too low, the 5 splittings on the surface 0.29 eV (31%) too low and the 3 recombinations 0.28 eV (22%) too high. In rev-vdW-DF2, 29 differences between them of over 0.2 eV (0.87 on average) were 58% off, and 86% had the right sign. So rev-vdW-DF2 missed our pass mark (0.2 eV and 25%, with differences under 50% off and 85% right in sign). RPBE met it. Trends between faces are barely tested. No measured case had a halogen, a precursor or a large ligand, or was on Mo or a silicide.", "In all 26 whole reactions that were checked against tabulated enthalpies (of metal halides, carbonyls and RuO₄), all four methods put the way from the gaseous precursor to the film too far uphill, by a mean 1.6 to 1.9 eV a molecule (47% to 57% of the mean size). Their spread doesn't show this error, and how it's shared among the steps is unknown.", "A random 162 steps were searched again on PET-MAD alone, about three times as hard and from another seed. In rev-vdW-DF2 its top was over 0.1 eV lower (about 14% of a typical barrier) in 24, and that much higher in 11. Only 10 of the lower ones were converged saddles that lead to the products, and those were at most 0.5 eV lower.", "As a test of the program alone, VASP made r²SCAN+rVV10 single points on the same structures for 1099 steps of smaller fragments without spin. Its barriers differed from our DFT code's by a mean 0.004 eV (0.6% of their mean size), and by at most 0.03."], "outcome": "The top is a saddle that was converged on DFT's forces, with a negative curvature along its mode. DFT relaxations from its two sides gave the structures before and after it. Those could stop at 0.05 eV/Å, so either may be a shelf and no true minimum.", "top_above_the_reactants_eV": {"rev-vdW-DF2": 0.06, "r²SCAN+rVV10": 0.06, "optB88-vdW": 0.04, "RPBE": 0.02, "range": "0.04 eV, of values near zero (0.02 eV without RPBE)"}, "reaction_energy_eV": {"rev-vdW-DF2": -1.8, "r²SCAN+rVV10": -2.02, "optB88-vdW": -1.7, "RPBE": -2.09, "range": "0.39 eV, 20% of their mean size (0.32 eV without RPBE)", "signs": "agree"}, "rates": {"about": "By transition-state theory, at kT/h over the highest in free energy of the top and the two sides, with no tunnelling, diffusion or count of equivalent paths. Where two fragments meet, a constant is per site, and is to be multiplied by both coverages. The adsorbate's atoms vibrate harmonically on a rigid slab, with imaginary modes and those under 50 cm⁻¹ raised to that, which understates the entropy of what is loosely bound.", "°C": [200, 300, 400], "forward": {"rev-vdW-DF2_zero_point_change_to_the_top_eV": 0.0, "rev-vdW-DF2_prefactor_over_the_top_at_300_°C_per_s": "1.5e+12", "log10_rate_constant_per_s": {"rev-vdW-DF2": [11.6, 11.7, 11.8], "r²SCAN+rVV10": [11.6, 11.7, 11.8], "optB88-vdW": [11.7, 11.8, 11.9], "RPBE": [12.0, 12.1, 12.1], "range": [0.4, 0.4, 0.3], "range_without_RPBE": [0.1, 0.1, 0.1]}}, "backward": {"rev-vdW-DF2_zero_point_change_to_the_top_eV": -0.01, "rev-vdW-DF2_prefactor_over_the_top_at_300_°C_per_s": "2.2e+12", "log10_rate_constant_per_s": {"rev-vdW-DF2": [-7.4, -4.0, -1.5], "r²SCAN+rVV10": [-9.7, -5.9, -3.2], "optB88-vdW": [-6.2, -3.0, -0.7], "RPBE": [-10.0, -6.1, -3.4], "range": [3.8, 3.1, 2.7], "range_without_RPBE": [3.5, 2.9, 2.5]}}}, "in_rev-vdW-DF2": {"apart": {"WI4*": "W to 3 Si and 1 W; I to 1 Si (×4)", "WI3*": "W to 5 Si and 2 W; I to 1 Si (×3)", "I*": "I to 1 Si"}, "along_the_path": {"before": {"eV_against_the_top_on_the_structures_mesh": -0.05, "parting_W1–I4_Å": 2.92, "bonded": "W to 3 Si and 1 W; I to 1 Si (×4)"}, "top": {"eV_against_the_top_on_the_structures_mesh": 0.0, "parting_W1–I4_Å": 3.39, "bonded": "W to 3 Si and 1 W; I to 1 Si (×4)"}, "after": {"eV_against_the_top_on_the_structures_mesh": -0.42, "parting_W1–I4_Å": 5.09, "bonded": "W to 4 Si and 1 W; I to 1 Si (×3)"}}, "at_the_top": {"bonds_to_the_slab_Å": {"W1–Si(s)": [2.43, 2.52, 3.03], "W1–W(s)": [2.56], "I2–Si(s)": [3.01], "I3–Si(s)": [2.62], "I4–Si(s)": [2.6], "I5–Si(s)": [2.79]}, "own_bonds_Å": {"W1–I2": 2.9, "W1–I3": 2.97, "W1–I4": 3.39, "W1–I5": 2.88}, "bader_charge_e": -0.88, "bader_charges_e": {"W1": 0.53, "I2": -0.33, "I3": -0.37, "I4": -0.38, "I5": -0.33}, "work_function_eV": {"clean": 4.63, "with_it": 4.82}, "d_band_centre_of_the_bonded_atoms_when_clean_eV": -0.31, "largest_move_of_a_slab_atom_Å": 0.63, "wavenumbers_cm-1": "35i 30 35 38 61 65 69 71 78 96 110 115 122 142 162", "structure_Å": "W1 0.00 0.00 1.24; I2 2.60 -0.04 2.54; I3 -2.52 -0.64 2.67; I4 0.32 -3.16 2.44; I5 -0.35 2.44 2.74; W(s) -0.84 0.34 -1.16; Si(s) 1.62 -0.61 -0.48; Si(s) 0.69 2.18 0.16; Si(s) -2.63 -0.95 0.07; Si(s) 3.95 -1.07 0.05; Si(s) 0.61 -4.09 0.04"}}, "doubts": ["Some of these results are doubtful; see the notes after them."], "notes_on_the_results": {"doubts": ["WI4* moves distant atoms of the slab by up to 0.49 Å, so its energy may include a change of the face itself.", "The top moves distant atoms of the slab by up to 0.48 Å, so its energy may include a change of the face itself."]}, "run_times": ["a search for a fragment's poses with the learned potential PET-MAD (89 atoms): 820 s on 16 vCPUs (Intel Xeon).", "a search for a step's saddles with the learned potential PET-MAD (89 atoms): 786 s on 16 vCPUs (AMD EPYC).", "rev-vdW-DF2 search for a saddle and its ends in our DFT code, with the learned potential PET-MAD choosing the steps, 2 runs (89 atoms): 1,660 to 4,261 s each on 16 vCPUs (Intel Xeon).", "rev-vdW-DF2 relaxation of a slab in our DFT code (84 atoms): 26 s on 16 vCPUs (AMD EPYC).", "rev-vdW-DF2 single point on a slab in our DFT code, with a search for lower electronic states, 3 runs (84 to 89 atoms): 16 to 730 s each on 16 vCPUs (AMD EPYC, Intel Xeon).", "r²SCAN+rVV10 single point on a slab in our DFT code, with a search for lower electronic states, 2 runs (84 to 89 atoms): 82 to 146 s each on 16 vCPUs (AMD EPYC, Intel Xeon).", "optB88-vdW single point on a slab in our DFT code, with a search for lower electronic states, 2 runs (84 to 89 atoms): 29 to 109 s each on 16 vCPUs (AMD EPYC, Intel Xeon).", "RPBE single point on a slab in our DFT code, with a search for lower electronic states, 2 runs (84 to 89 atoms): 19 to 68 s each on 16 vCPUs (AMD EPYC, Intel Xeon).", "searches for saddles and their ends with a learned potential, and not DFT (89 atoms): 31 s on one shared H100.", "rev-vdW-DF2 force constants of an adsorbate by finite differences in our DFT code (89 atoms): 387 s on 16 vCPUs (AMD EPYC)."]}